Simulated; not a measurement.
{"formula": "Zr10Ga3Sb3", "space_group": "P-62m", "property": "Mössbauer parameters", "of": {"nucleus": "121Sb"}, "method": {"name": "r²SCAN", "program": "dft", "known_error": "In our tests its isomer shifts missed 16 measured ones by 0.5 mm/s on average, and its quadrupole couplings missed 83 measured ones of various elements, three of them Sb's, by 10% in the median."}, "notes": ["The parameters are for atoms at rest. Velocities are for the γ ray of 37.13 keV. The coupling is eQVzz, for the ground level's tabulated quadrupole moment Q of −543 mb (Stone, IAEA, INDC(NDS)-0833, 2021).", "The isomer shift is against InSb, from the density at the nucleus by a straight line that is fitted to the measured shifts of 16 sites. In our tests that line put InSb itself at +0.47 mm/s, and not at zero. How well it ranks similar crystals hasn't been tested.", "Spin–orbit coupling is left out, which can move the gradients at and beside Sb. In our tests it moved some heavy elements' by next to nothing, and Bi's in Bi₂Se₃ by over half.", "Where the asymmetry is near 1, the signs and Vzz's axis say little."], "structure": {"cell": {"a": 8.319, "c": 5.71}, "sites": [["Zr", "3f", 0.2524, 0, 0], ["Zr", "3g", 0.7531, 0, 0.5], ["Zr", "4h", "1/3", "2/3", 0.2426], ["Ga", "3f", 0.6134, 0, 0], ["Sb", "3g", 0.3944, 0, 0.5]], "relaxed_in": "r²SCAN", "starting_structure": "a calculated one from the Materials Project"}, "values": {"sites": {"Sb": {"isomer_shift_mm_per_s": 2.16, "quadrupole_coupling_mm_per_s": -4.39, "Vzz_1e21_V_per_m2": 10.0, "asymmetry": 0.87, "Vzz_axis": "along c"}}}, "ground_state": {"method": "r²SCAN", "program": "dft", "energy_above_hull_meV_per_atom": 23, "magnetic_order": "none"}, "notes_on_the_results": {"notes": ["By Löwdin's projections, Sb's valence shell holds 1.43 s and 3.66 p electrons, of which the p orbital along the axis of Vzz holds 1.17 electrons, and the two across it 1.24 each on average. These counts move charge from anions to cations, so they compare only between sites with like neighbours, and to about 0.03 electron. In our tests an imbalance of under 0.2 electron followed the gradient poorly. In a few test crystals an s electron was worth about −19 mm/s of shift, and a p electron +1."]}, "run_times": {"this_property": ["r²SCAN single point with electric field gradients (16 atoms, 704 k-points): 27 s on 16 vCPUs (AMD EPYC).", "r²SCAN single point with electric field gradients (16 atoms, 324 k-points): 59 s on 4 vCPUs (AMD EPYC).", "r²SCAN single point (16 atoms, 324 k-points): 70 s on 4 vCPUs (AMD EPYC).", "Together these used 16 vCPU-minutes."]}}